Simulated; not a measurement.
{"formula": "CrMo2Te4Se2", "space_group": "R3m", "property": "magnetic ground state among collinear orders", "method": {"name": "r²SCAN+rVV10", "program": "dft", "known_error": "On metals of V to Ni other than oxides and halides in our tests, it told rightly whether a magnet has a net moment or is an antiferromagnet in 82 of 96, made strong magnets' net moments 14% too large on average, and gave moments to 13 of 22 that have no magnetic order. Its competing phases and elements may have used any of our builds. Put on one zero, their energies agreed within 0.13 meV per atom in nine of ten, but about one magnetic run in fifty ended in another state."}, "notes": ["The moments are spins alone, and a site's is that within a sphere whose radius is about 0.4 of its atom's shortest bond.", "A label such as Se2 counts that element's sites, in the structure's order.", "The values with spin–orbit coupling rest on a further run, with no atom moved and the spins started along c. All the others leave it out.", "Plain r²SCAN's moments in the antiferromagnetic metals that we tested were about right where the measured ones are large, but 1 to 2 μB too high where those are about 2 μB or less. Plain r²SCAN also gives moments, small or large, to many metals that have no magnetic order.", "Without a U, r²SCAN+rVV10 can turn an insulating sulfide or selenide with moments into a metal, as r²SCAN did GaV₄S₈ in our tests, though most such metals had no gap in HSE06 either."], "caution": "Some of these results are doubtful; see the notes after them.", "structure": {"cell": {"a": 3.506, "c": 60.007}, "sites": [["Cr", "3a", 0, 0, 0], ["Mo", "3a", 0, 0, 0.2254], ["Mo", "3a", 0, 0, 0.7734], ["Te", "3a", 0, 0, 0.0767], ["Te", "3a", 0, 0, 0.1369], ["Te", "3a", 0, 0, 0.8619], ["Te", "3a", 0, 0, 0.9221], ["Se", "3a", 0, 0, 0.3085], ["Se", "3a", 0, 0, 0.3582]], "relaxed_in": "r²SCAN+rVV10", "starting_structure": "a calculated one from the Alexandria database"}, "values": {"magnetic_order": "antiferromagnetic", "kind_of_order_is_decided_in_this_method": false, "net_moment_μB_per_formula_unit": 0.0, "site_moments_μB": {"Cr": [2.45, -2.45], "Se2": [0.09, -0.09], "Se1": [0.09, -0.09]}, "with_spin_orbit": {"sizes_of_spin_moments_μB": {"Cr": 2.47}}, "without_it_on_the_same_k_points": {"sizes_of_spin_moments_μB": {"Cr": 2.47}}, "list_of_orders": [{"order": "spins opposed in 2/3 of the Cr–Cr pairs at 3.51 Å and 2/3 at 20.10 Å", "energy_meV_per_magnetic_atom": -12.2}, {"order": "the ground state's order (spins opposed in 2/3 of the Cr–Cr pairs at 3.51 Å and 1/3 at 20.10 Å)", "energy_meV_per_magnetic_atom": -12.2}, {"order": "spins opposed in none of the Cr–Cr pairs at 3.51 Å and all at 20.10 Å", "energy_meV_per_magnetic_atom": 0.0}, {"order": "parallel spins", "energy_meV_per_magnetic_atom": 0}]}, "ground_state": {"method": "r²SCAN+rVV10", "program": "dft", "energy_above_hull_meV_per_atom": 109}, "notes_on_the_results": {"notes": ["By their coarse meshes of k-points, the list's energies can be several meV off.", "The crystal's relaxation began in space group P3m1 with 9 atoms in the primitive cell, and didn't keep that symmetry.", "The magnetic order is undecided, since the lowest states are too close to rank with confidence. One of them has a net moment of 2.2 μB per formula unit, and the values are for another. Spins are opposed in 2/3 of the Cr–Cr pairs at 3.51 Å. The spins form alternating (0 1 −1) layers, 3.0 Å apart.", "This is the lowest state found from 24 collinear starts. The list's distances and energies, per Cr, are from rougher runs with fewer k-points, on one structure close to the final one. With the two compared states relaxed and with the full k-points, this state lies 3.4 meV per Cr below parallel spins. The order that is lowest in the list ends 1.1 meV per Cr above this one.", "Parallel spins gain 137 meV per Cr on leaving the crystal's symmetry, under which the electrons share a degenerate level's orbitals equally. That comes from filling some of those orbitals rather than others, together with the distortion, and mostly from the filling if the atoms hardly move. The comparison of the orders allows for it."]}}